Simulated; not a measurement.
{"formula": "Ba3Bi2O7", "space_group": "I4/mmm", "property": "surface energy and work function", "of": {"face": "(0 0 1)", "termination": "O, with Ba at 0.30 Å beneath it as cut"}, "method": {"name": "r²SCAN on a slab", "program": "dft", "known_error": "In our r²SCAN tests, work functions were 0.2 eV too low on average and up to 0.7 (37 faces of 16 crystals), and five elements' mean surface energies within 21% of measurement; compounds' are untested."}, "notes": ["The surface stress is rough: in our test on one face of a metal, it went from 0.8 to 1.9 N/m with the mesh and the thickness.", "The cut breaks 10.4 Ba–O (2.54 Å) bonds per nm², for the two new faces together.", "The slab is bare and stoichiometric. A learned potential (PET-OMat) chose its cut and starting positions, from which r²SCAN relaxed it. A reconstruction may have been missed, and no other thickness was tried.", "The values leave out spin–orbit coupling."], "caution": "The crystal's structure or ground state is in some doubt; see the notes after the results.", "values": {"surface_energy_J_per_m2": 0.67, "work_function_eV": 2.41, "tensile_surface_stress_averaged_over_directions_N_per_m": 1.0, "outer_atoms_move_out_from_slab_middle_A": {"O": -0.04}}, "structure": {"cell": {"a": 4.376, "c": 22.163}, "sites": [["Ba", "2a", 0, 0, 0], ["Ba", "4e", 0, 0, 0.186], ["Bi", "4e", 0, 0, 0.3998], ["O", "2b", 0, 0, 0.5], ["O", "4e", 0, 0, 0.3006], ["O", "8g", 0, 0.5, 0.0987]], "relaxed_in": "r²SCAN", "starting_structure": "a calculated one from the Alexandria database", "slab": {"atoms": 12, "thickness_A": 11.1, "surface_cell": {"a": 4.38, "b": 4.38, "gamma": 90.0}}}, "ground_state": {"method": "r²SCAN", "program": "dft", "energy_above_hull_meV_per_atom": 21, "magnetic_order": "none"}, "notes_on_the_results": {"notes": ["The remaining notes are on the crystal's structure and ground state.", "The crystal lies 21 meV per atom above another structure of this formula, one built by analogy with a form of Ba₃Sn₂O₇, in space group P2_1/m.", "By the formula's charges, its Bi has a partly filled s shell, so in the real crystal those ions may split into two valences and open a gap. In our tests BaBiO₃, SrBiO₃ and BiO₂ were metals with one Bi site, but had gaps in lower forms with two."]}, "run_times": {"this_property": ["The learned potential PET-OMat, first guess at the structure, which DFT may not use (12 atoms): 8 s on 4 vCPUs (Intel Xeon).", "The learned potential PET-OMat, screening and relaxations of candidate slabs, 4 runs (at most 112 atoms): from 53 s (1 face) to 11 min (14 faces) on 16 vCPUs (AMD EPYC), summing to 16 min.", "r²SCAN relaxation in a fixed cell, 6 runs (cell with vacuum): from 10 s (12 atoms, 81 k-points, 3 steps) to 5.2 min (72 atoms, 15 k-points, 9 steps) on 16 vCPUs (AMD EPYC), summing to 15 min.", "r²SCAN single point (12 atoms, 169 k-points, cell with vacuum): 30 s on 4 vCPUs (AMD EPYC).", "r²SCAN single point, 9 runs: from 25 s (12 atoms, 1,014 k-points) to 4.1 min (72 atoms, 35 k-points, cell with vacuum) on 16 vCPUs (AMD EPYC), summing to 17 min.", "r²SCAN single point with band energies (72 atoms, 35 k-points, bands at 17 k-points, cell with vacuum): 3.4 min on 16 vCPUs (AMD EPYC).", "Together these used 14 vCPU-hours.", "These runs were for 6 cuts of its faces together."]}}